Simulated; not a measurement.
{"material": "I4/mmm NbGa₃(101) on R-3m SrSn₂As₂(0001)", "family": "joints between two conductors", "design": {"substrate": "SrSn2As2", "film": "NbGa3", "fit": 1}, "method": "One abrupt interface between two stoichiometric slabs in vacuum, at 0 K, with the film strained to the substrate. Indices are on the axes of each space group's standard setting. Each crystal was relaxed beforehand in r²SCAN+rVV10 in VASP. The learned potential PET-MAD ranked its faces and endings, and with D3 chose the arrangement, and but for magnetic metals and some other magnets set the film's thinning and inner displacements and each slab's far face, which DFT holds as they are. r²SCAN+rVV10 in our DFT code (PAW, 480 eV, dipole correction) relaxed up to 6 Å on each side of the interface, and the same atoms of each slab alone, for up to three pairs of endings. The values are those of the pair with the highest work of separation less the cost of its two cuts, which is the potential's less what the bare slabs gain in DFT.", "check_against_measurements": {"summary": "The works were compared with published values for 30 pairs. The 6 pairs of solid elements, whose values rest on estimated surface energies, were 0.27 J/m² off (root mean square), but the 24 of a metal on a carbide, nitride or boride, mostly measured as liquid drops and then raised by 28% (the median by which the solid metals' calculated surface energies exceed their liquids' measured surface tensions), were 1.3 J/m² too high on average, and their differences hardly beat predicting none (1.15 against 1.26 J/m²). The work functions of 41 faces, nearly all of elements, were 0.31 eV off, and 0.11 eV too low on average. Works between other compounds, and the distance, are unchecked. About a fifth of the library was added after this comparison: most of its magnets, ordered alloys and semimetals, every crystal of over 24 atoms, and those with Pr, Nd or a noble gas.", "properties": {"work of separation": {"bar": "missed, with an error in a change of 1.18 J/m², against a bar of 0.45 and 1.44 for predicting no change", "least_change_taken_as_resolved": "1.45 J/m²"}, "contact potential": {"bar": "missed, with an error in a change of 0.41 eV, against a bar of 0.30 and 0.82 for predicting no change", "least_change_taken_as_resolved": "0.45 eV"}}}, "warnings": ["Nothing tests how far the two crystals would react in time, or whether this interface could be grown. Other faces, endings or oxygen contents can give very different values."], "caution": "Some of these results are doubtful; see the notes after them.", "substrate": {"formula": "SrSn2As2", "space_group": "R-3m", "lattice_lengths_A": [4.23, 4.23, 26.685], "face": "(0001)", "cells_in_the_ending": 1, "outer_planes_before_relaxing": "Sn, As at 1.4 Å", "on_the_relaxed_bare_face": "each element's outermost atom lies at a depth of 0.0 Å for Sn, 1.4 Å for As and 3.4 Å for Sr", "bare_work_function_eV": 3.75}, "film": {"formula": "NbGa3", "space_group": "I4/mmm", "lattice_lengths_A": [3.779, 3.779, 8.69], "face": "(101)", "cells_in_the_ending": 1, "outer_planes_before_relaxing": "Ga, Nb at 0.9 Å, Ga at 1.7 Å, Ga at 2.6 Å", "on_the_relaxed_bare_face": "each element's outermost atom lies at a depth of 0.0 Å for Ga and 0.9 Å for Nb", "note": "The lattice lengths are the unstrained crystal's, and the bare levels the strained film's.", "bare_work_function_eV": 4.49}, "fit": "5 cells of NbGa₃(101) on 6 of SrSn₂As₂(0001), with [1-3-1] along [10-10], in 93.0 Å² and 140 atoms; the film is strained by +5.0% and −1.1% in the plane and −1.2% along its normal", "values": {"work_of_separation_J_per_m2": 1.44, "shortest_distance_across_A": 2.7, "contact_potential_eV": 0.74}, "standard_errors": {"contact_potential_eV": 0.23}, "definitions": {"work_of_separation_J_per_m2": "The energy to part the interface into two relaxed slabs, with the film still strained.", "shortest_distance_across_A": "The shortest distance between an atom of the substrate and one of the film.", "contact_potential_eV": "The film's work function less the substrate's, on the bare faces that join.", "standard_errors": "Rough allowances for tied endings, a field in a slab, charge in r²SCAN's bands or a semimetal's gap on the k-mesh. They aren't statistical, and leave out the method's own error."}, "search": ["the learned potential PET-MAD, with D3's dispersion, relaxed 32 placings of 2 pairs of endings, and has a work of separation of 1.51 J/m² for this one", "SrSn₂As₂ ends, before relaxing and in one cell of its face, in Sn, As at 1.4 Å", "NbGa₃ ends, before relaxing and in one cell of its face, in Ga, Nb at 0.9 Å, Ga at 1.7 Å, Ga at 2.6 Å"], "other_endings": ["in the same DFT with NbGa₃ ending in Ga, Ga at 0.9 Å, Nb at 1.7 Å, Ga at 2.6 Å, which ranks 0.67 J/m² behind: contact potential +0.60 eV and work of separation 0.77 J/m², with a bare work function of 4.35 eV for NbGa₃ and Ga–Sn nearest across (its joined cell's furthest atom, of Sn, moved 1.06 Å)"], "bonding": "shortest distance across 2.70 Å (Ga–Sn, the film's atom first); contacts within 1.17 times their covalent radii and 0.7 Å of both atoms' shortest: Ga–Sn 6.5 per nm² at 2.70–3.01 Å, Nb–Sn 7.5 per nm² at 2.77–3.28 Å, Ga–As 1.1 per nm² at 2.77 Å", "structure": {"cell_A": [[0.0, 7.326, 0.0], [-12.689, 0.0, 0.0], [0.0, 0.0, 43.2]], "symbols": "Sn As Sr As Sn Sn As Sr As Sn Sn As Sr As Sn Sn As Sr As Sn Sn As Sr As Sn Sn As Sr As Sn Sn As Sr As Sn Sn As Sr As Sn Sn As Sr As Sn Sn As Sr As Sn Sn As Sr As Sn Sn As Sr As Sn Ga Ga Nb Ga Ga Ga Nb Ga Ga Ga Nb Ga Ga Ga Nb Ga Ga Ga Nb Ga Ga Ga Nb Ga Ga Ga Nb Ga Ga Ga Nb Ga Ga Ga Nb Ga Ga Ga Nb Ga Ga Ga Nb Ga Ga Ga Nb Ga Ga Ga Nb Ga Ga Ga Nb Ga Ga Ga Nb Ga Ga Ga Nb Ga Ga Ga Nb Ga Ga Ga Nb Ga Ga Ga Nb Ga Ga Ga Nb Ga", "substrate_atoms": 60, "positions_from_the_learned_potential_A": [[-8.46, 2.44, 6.57], [-8.46, 0.0, 7.96], [-6.35, 1.22, 9.88], [-8.46, 2.44, 11.86], [-6.34, 3.66, 13.21], [-6.34, 1.22, 15.45], [-8.46, 2.44, 16.81], [-8.44, 7.32, 18.76], [-6.19, 1.31, 20.77], [-8.29, 2.38, 22.12], [-10.58, 6.11, 6.57], [-10.57, 3.67, 7.96], [-8.46, 4.89, 9.88], [-10.57, 6.11, 11.86], [-8.46, 7.33, 13.21], [-8.46, 4.88, 15.45], [-10.57, 6.11, 16.81], [-10.6, 3.6, 18.86], [-8.35, 4.83, 20.76], [-10.45, 5.85, 22.1], [-4.23, 2.44, 6.57], [-4.23, 0.0, 7.96], [-2.12, 1.22, 9.88], [-4.23, 2.44, 11.86], [-2.11, 3.66, 13.21], [-2.11, 1.22, 15.45], [-4.23, 2.44, 16.81], [-4.22, 0.04, 18.66], [-2.2, 1.26, 20.56], [-4.01, 2.74, 21.97], [-6.35, 6.11, 6.57], [-6.34, 3.67, 7.96], [-4.23, 4.89, 9.88], [-6.34, 6.11, 11.86], [-4.23, 7.33, 13.21], [-4.23, 4.88, 15.45], [-6.34, 6.11, 16.81], [-6.36, 3.65, 18.66], [-4.33, 4.99, 20.55], [-6.34, 6.22, 22.02], [-0.0, 2.44, 6.57], [-0.0, 0.0, 7.96], [-10.58, 1.22, 9.88], [-12.69, 2.44, 11.86], [-10.57, 3.66, 13.21], [-10.57, 1.22, 15.45], [-12.69, 2.44, 16.81], [-0.03, 7.25, 18.86], [-10.53, 1.02, 20.86], [-0.14, 1.98, 22.1], [-2.12, 6.11, 6.57], [-2.12, 3.67, 7.96], [-0.0, 4.89, 9.88], [-2.11, 6.11, 11.86], [-0.0, 7.33, 13.21], [-12.69, 4.88, 15.45], [-2.11, 6.11, 16.81], [-2.1, 3.72, 18.75], [-12.69, 4.64, 21.06], [-3.16, 5.93, 22.89], [-8.85, 1.64, 36.63], [-11.41, 2.05, 36.04], [-11.69, 6.82, 35.06], [-9.52, 1.19, 34.13], [-12.37, 1.43, 33.36], [-10.16, 3.13, 32.48], [-10.52, 0.44, 31.62], [-8.32, 2.15, 30.76], [-11.18, 2.37, 29.91], [-11.54, 7.03, 29.01], [-9.32, 1.38, 28.24], [-12.25, 1.72, 27.26], [-10.01, 3.36, 26.58], [-10.45, 0.63, 25.55], [-10.69, 5.31, 24.87], [-10.88, 2.72, 24.11], [-11.39, 4.57, 36.63], [-1.26, 4.98, 36.04], [-1.54, 2.42, 35.06], [-12.06, 4.12, 34.13], [-2.22, 4.36, 33.36], [-0.01, 6.06, 32.48], [-0.36, 3.37, 31.62], [-10.86, 5.08, 30.76], [-1.03, 5.3, 29.91], [-1.35, 2.59, 29.06], [-11.89, 4.33, 28.23], [-2.04, 4.5, 27.32], [-12.6, 6.23, 26.45], [-0.34, 3.66, 25.26], [-0.56, 0.92, 24.81], [-0.47, 5.73, 23.51], [-3.78, 3.11, 36.63], [-6.34, 3.52, 36.04], [-6.61, 0.96, 35.06], [-4.45, 2.66, 34.13], [-7.3, 2.9, 33.36], [-5.08, 4.6, 32.48], [-5.44, 1.9, 31.62], [-3.24, 3.61, 30.76], [-6.1, 3.84, 29.91], [-6.44, 1.13, 29.05], [-4.25, 2.81, 28.22], [-7.15, 3.1, 27.34], [-4.97, 4.71, 26.52], [-5.34, 1.94, 25.55], [-5.6, 6.57, 24.79], [-6.07, 3.91, 24.07], [-1.24, 0.18, 36.63], [-3.8, 0.59, 36.04], [-4.07, 5.35, 35.06], [-1.91, 7.05, 34.13], [-4.76, 7.29, 33.36], [-2.55, 1.67, 32.48], [-2.9, 6.3, 31.62], [-0.7, 0.68, 30.76], [-3.56, 0.91, 29.91], [-3.9, 5.51, 29.04], [-1.71, 7.23, 28.23], [-4.59, 0.13, 27.33], [-2.36, 1.86, 26.52], [-2.7, 6.36, 25.71], [-3.23, 3.68, 24.77], [-3.36, 1.01, 24.11], [-6.32, 6.04, 36.63], [-8.87, 6.45, 36.04], [-9.15, 3.89, 35.06], [-6.99, 5.59, 34.13], [-9.83, 5.83, 33.36], [-7.62, 0.2, 32.48], [-7.98, 4.83, 31.62], [-5.78, 6.54, 30.76], [-8.64, 6.77, 29.91], [-8.98, 4.08, 29.05], [-6.79, 5.77, 28.23], [-9.69, 6.07, 27.33], [-7.43, 0.36, 26.51], [-7.89, 4.99, 25.57], [-8.21, 2.31, 24.89], [-8.47, 7.05, 24.1]], "relaxed_positions_A": [[-8.46, 2.44, 6.57], [-8.46, 0.0, 7.96], [-6.35, 1.22, 9.88], [-8.46, 2.44, 11.86], [-6.34, 3.66, 13.21], [-6.34, 1.22, 15.45], [-8.46, 2.44, 16.81], [-8.44, 7.32, 18.79], [-6.2, 1.32, 20.77], [-8.28, 2.38, 22.16], [-10.58, 6.11, 6.57], [-10.57, 3.67, 7.96], [-8.46, 4.89, 9.88], [-10.57, 6.11, 11.86], [-8.46, 7.33, 13.21], [-8.46, 4.88, 15.45], [-10.57, 6.11, 16.81], [-10.59, 3.59, 18.9], [-8.33, 4.84, 20.78], [-10.45, 5.83, 22.12], [-4.23, 2.44, 6.57], [-4.23, 0.0, 7.96], [-2.12, 1.22, 9.88], [-4.23, 2.44, 11.86], [-2.11, 3.66, 13.21], [-2.11, 1.22, 15.45], [-4.23, 2.44, 16.81], [-4.23, 0.04, 18.66], [-2.22, 1.28, 20.55], [-4.04, 2.73, 21.95], [-6.35, 6.11, 6.57], [-6.34, 3.67, 7.96], [-4.23, 4.89, 9.88], [-6.34, 6.11, 11.86], [-4.23, 7.33, 13.21], [-4.23, 4.88, 15.45], [-6.34, 6.11, 16.81], [-6.36, 3.65, 18.67], [-4.33, 4.98, 20.52], [-6.28, 6.19, 22.04], [-0.0, 2.44, 6.57], [-0.0, 0.0, 7.96], [-10.58, 1.22, 9.88], [-12.69, 2.44, 11.86], [-10.57, 3.66, 13.21], [-10.57, 1.22, 15.45], [-12.69, 2.44, 16.81], [-0.03, 7.25, 18.89], [-10.54, 1.02, 20.89], [-0.19, 2.0, 22.12], [-2.12, 6.11, 6.57], [-2.12, 3.67, 7.96], [-0.0, 4.89, 9.88], [-2.11, 6.11, 11.86], [0.0, 7.33, 13.21], [-12.69, 4.88, 15.45], [-2.11, 6.11, 16.81], [-2.09, 3.72, 18.76], [-12.7, 4.64, 21.06], [-3.07, 5.94, 22.91], [-8.85, 1.65, 36.67], [-11.41, 2.06, 36.08], [-11.68, 6.83, 35.1], [-9.52, 1.2, 34.17], [-12.37, 1.44, 33.4], [-10.15, 3.14, 32.52], [-10.51, 0.45, 31.66], [-8.31, 2.15, 30.8], [-11.17, 2.38, 29.95], [-11.52, 7.03, 29.05], [-9.31, 1.39, 28.26], [-12.22, 1.7, 27.3], [-10.02, 3.34, 26.58], [-10.45, 0.62, 25.55], [-10.7, 5.29, 24.91], [-10.88, 2.72, 24.13], [-11.39, 4.58, 36.67], [-1.26, 4.99, 36.08], [-1.53, 2.43, 35.1], [-12.06, 4.13, 34.17], [-2.22, 4.37, 33.4], [-0.0, 6.07, 32.52], [-0.36, 3.38, 31.66], [-10.85, 5.09, 30.8], [-1.02, 5.31, 29.95], [-1.34, 2.6, 29.09], [-11.88, 4.33, 28.25], [-2.03, 4.51, 27.37], [-12.61, 6.23, 26.48], [-0.35, 3.62, 25.32], [-0.56, 0.91, 24.85], [-0.4, 5.77, 23.57], [-3.77, 3.11, 36.67], [-6.33, 3.53, 36.08], [-6.61, 0.97, 35.1], [-4.44, 2.66, 34.17], [-7.29, 2.9, 33.4], [-5.08, 4.61, 32.52], [-5.44, 1.91, 31.66], [-3.24, 3.62, 30.8], [-6.1, 3.84, 29.95], [-6.43, 1.13, 29.08], [-4.25, 2.83, 28.24], [-7.12, 3.1, 27.38], [-4.98, 4.72, 26.53], [-5.36, 1.92, 25.56], [-5.67, 6.56, 24.83], [-6.06, 3.9, 24.12], [-1.24, 0.18, 36.67], [-3.79, 0.59, 36.08], [-4.07, 5.36, 35.1], [-1.9, 7.06, 34.17], [-4.75, 7.3, 33.4], [-2.54, 1.67, 32.52], [-2.9, 6.31, 31.66], [-0.7, 0.69, 30.8], [-3.56, 0.91, 29.95], [-3.89, 5.52, 29.08], [-1.71, 7.24, 28.26], [-4.57, 0.14, 27.36], [-2.37, 1.87, 26.55], [-2.69, 6.35, 25.73], [-3.29, 3.66, 24.79], [-3.34, 1.0, 24.15], [-6.31, 6.04, 36.67], [-8.87, 6.46, 36.08], [-9.15, 3.9, 35.1], [-6.98, 5.59, 34.17], [-9.83, 5.83, 33.4], [-7.62, 0.21, 32.52], [-7.97, 4.84, 31.66], [-5.78, 6.55, 30.8], [-8.64, 6.77, 29.95], [-8.97, 4.08, 29.09], [-6.77, 5.77, 28.26], [-9.67, 6.07, 27.37], [-7.45, 0.35, 26.54], [-7.9, 4.97, 25.59], [-8.21, 2.29, 24.92], [-8.46, 7.03, 24.15]], "largest_force_eV_per_A": 0.025}, "notes_on_the_results": {"warnings": ["SrSn₂As₂ has few states at its Fermi level, which its faces, strain or doping can therefore move, and it's calculated without spin–orbit coupling. On this k-mesh its slab shows a gap of 0.46 eV, within which that level is unsure, and the standard errors allow half of it.", "The joined cell has rearranged, moving an atom of Sn in SrSn₂As₂ by 1.3 Å, and another search could end elsewhere.", "The crystals have begun to react or mix, and the values include that. These atoms have lost at least half of their shortest bonds to their own crystal, and are bonded to the other: 1 Sn of SrSn₂As₂ (from As to Ga)."]}, "run_times": ["structure search with the learned potential PET-MAD and D3 (140 atoms): 143 s on 16 vCPUs (Intel Xeon).", "r²SCAN+rVV10 relaxation of a slab in our DFT code, 5 runs (60 to 140 atoms): 67 to 408 s each on 16 vCPUs (AMD EPYC).", "r²SCAN+rVV10 single point of a slab in our DFT code, 2 runs (140 atoms): 830 to 1,063 s each on 60 vCPUs (Intel Xeon).", "r²SCAN+rVV10 single point of a slab in our DFT code, 3 runs (60 to 80 atoms): 208 to 295 s each on 16 vCPUs (AMD EPYC)."]}